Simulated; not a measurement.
{"formula": "CrSO4·3H2O", "space_group": "Cc", "property": "a calculation that gave no result", "of": {"calculation": "magnetocrystalline anisotropy", "settings": {"functional": "r2SCAN", "self-consistent": false}}, "method": {"name": "magnetocrystalline anisotropy, for the crystal as relaxed in r²SCAN+U (U = 1 eV on Cr)", "program": "dft"}, "notes": ["The remaining notes are on the crystal's structure and ground state.", "In our tests on oxides, the gap in r²SCAN with a U missed measured ones by 0.5 eV on average, and was about as often too wide as too narrow.", "r²SCAN+U can choose the wrong magnetic order, or give one to a crystal that really has none."], "structure": {"cell": {"a": 5.629, "b": 13.271, "c": 7.485, "beta": 95.21}, "sites": [["Cr", "4a", 0, 0.134, 0], ["H", "4a", 0.0863, 0.1051, 0.3567], ["H", "4a", 0.0501, 0.3349, 0.5352], ["H", "4a", 0.1855, 0.3092, 0.7253], ["H", "4a", 0.2341, 0.1977, 0.2926], ["H", "4a", 0.3654, 0.0812, 0.7924], ["H", "4a", 0.3894, 0.0252, 0.9793], ["S", "4a", 0.2387, 0.3832, 0.0808], ["O", "4a", 0.021, 0.4406, 0.1118], ["O", "4a", 0.1685, 0.1321, 0.2562], ["O", "4a", 0.1829, 0.3005, 0.9518], ["O", "4a", 0.1996, 0.3091, 0.595], ["O", "4a", 0.3207, 0.0859, 0.9165], ["O", "4a", 0.3313, 0.3351, 0.2544], ["O", "4a", 0.4208, 0.4506, 0.0158]], "relaxed_in": "r²SCAN+U (U = 1 eV on Cr)", "starting_structure": "a measured one from the Crystallography Open Database"}, "ground_state": {"method": "r²SCAN+U", "program": "dft", "energy_above_hull_meV_per_atom": 62, "magnetic_order": "antiferromagnetic"}, "notes_on_the_results": {"notes": ["The anisotropy is not settled, since the spins' response to spin–orbit coupling comes out unstable. An unstable response may be the method's fault, or the calculated collinear order may be no minimum."]}, "run_times": {"this_calculation": ["r²SCAN single point with force-theorem magnetic anisotropy, stopped by an error, 3 runs (60 atoms, 16 k-points, spin-polarised): 2.2 to 3.9 min each on 16 vCPUs (AMD EPYC), summing to 8.5 min."]}}